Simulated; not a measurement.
{"material": "A free film of cubic P-43m (the rhombohedral R3m phase before any strain) HfO2 with (111) faces, 5 layers of cations thick, at -3% biaxial strain, bare", "series": ["A free film of cubic P-43m (the rhombohedral R3m phase before any strain) HfO2 with (111) faces, 5 layers of cations thick, bare. What changes is the strain.", "A free film of HfO2 with faces that come from the fluorite cube's {111}, 5 layers of cations thick, at -3% biaxial strain, bare. What changes is the phase and its face.", "A free film of a compound in the phase cubic P-43m (the rhombohedral R3m phase before any strain) with (111) faces, 5 layers of cations thick, at -3% biaxial strain, bare. What changes is the compound."], "method": "Plane-wave PAW DFT in VASP 6.6.1, with static nuclei and a 600 eV cutoff, on a neutral periodic film of Hf20O40 with 14 Å of vacuum and a dipole correction. It was cut from the crystal's r²SCAN+rVV10 structure (indexed on a cell of 5.063, 5.063 and 5.063 Å at 90.0°, 90.0° and 90.0°), with a face of 6.946 × 6.946 Å at 60.0°. Energies are on a 1×2 k-mesh that is shifted off Γ. Levels are on a 2×2 one with Γ, which can miss a band's edge, and so are HSE06's energies, as differences from r²SCAN+rVV10's. One-shot HSE06 is HSE06's energy and levels on r²SCAN+rVV10's orbitals, without self-consistency. There is no vibrational energy, substrate or electrode. The learned potential PET-MAD, with an electrostatic term of ours, relaxed 470 arrangements of a face on 1 cut between the layers of cations, with the inside held, and then 16 whole films. It also relaxed 1 start made from the forms that like films take at another thickness or strain, in a smaller cell or in a like compound. With steps from PET-MAD, r²SCAN+rVV10 relaxed 3 structures, and this is the lowest that keeps the phase. The others ended -0.07 and -0.11 eV from it. No larger cell was searched, and no other phase unless this film or a like one fell into it. It was held to the symmetry that it was cut with. The other functionals' values are single points on that structure and on its crystal's. By our own marks, a film keeps its phase if at most a twentieth of its middle layers' bonds break, as few are new, and as vectors they lie within 0.11 Å of the crystal's on average. A bond that moves by over 1.2 Å counts as broken.", "known_errors": ["r²SCAN+rVV10's bare surface energies, as means over Wulff shapes, against 17 measured on oxides, nearly all by calorimetry on powders: 28% off on average (our mark is 25%), and 7 are too large in size; the changes between them are 79% off (mark 50%), and 37 of 49 go the right way. This missed our marks. The measurements disagree too: monoclinic ZrO2 has 3.45 J/m² by its heat of solution (Radha et al., 2009), and 1.93 by that of adsorbing water (Drazin and Castro, 2015).", "r²SCAN+rVV10's shifts of the outer atoms, against 18 from diffraction on TiO2, Al2O3, MgO and ZnO: 64% off on average (our mark is 40%), and 12 are too large in size; 16 of 18 have the right sign. This missed our marks.", "The crystals' ionisation energies in HSE06, one-shot or self-consistent, against 9 from photoemission on oxides and GaN: 7% off on average (our mark is 10%), and 3 are too large in size; the changes between them are 71% off (mark 50%), and 24 of 27 go the right way. This missed our marks.", "A search with twice the effort, from another seed, found a lower form, by over 0.02 J/m², in 0 of 40 bare films that keep their phase. The largest gain was 0.00 J/m², or 0% of their mean surface energy.", "The records give the forms so found, but a film with no such start may have missed as much.", "In PBEsol, Quantum ESPRESSO's energies for each area differ from VASP's by 1.1% on average, in 82 of our bare films.", "On average over the 348 of our bare HfO2 films that had both, one-shot HSE06 differs from self-consistent HSE06 by 0.3% in the energy for each area, +0.05 eV (+0.6%) in the ionisation energy and +0.13 eV (+2.5%) in the gap.", "Another code, our DFT code, with its own PAW files, puts the polar, antipolar and tetragonal crystals' r²SCAN+rVV10 energies over the monoclinic's within 2.1 meV per cation of VASP's, and within 3.5%."], "thickness_at_the_crystal's_density_nm": 1.53, "r²SCAN+rVV10_phase": "Of the 59 bonds that its middle has as cut, it has broken 0, and it has made 0 new. As vectors they lie 0.02 Å from the crystal's. The coordination there is 7.2. So it keeps its phase, but only while its symmetry is held. Without its symmetry, the lowest film that was found lies 0.11 eV a cell (5 meV per cation) lower in r²SCAN+rVV10, at the same lattice. Of the 59 bonds that that one's middle has as cut, it has broken 4, and it has made 0 new. As vectors they lie 0.24 Å from the crystal's. The coordination there is 6.5. So it has left its phase, as it was cut. Of the compound's crystals that we calculated, each turned and strained to fit, the nearest to its middle is tetragonal (P4₂/nmc), with the atoms a root-mean-square 0.09 Å off, and the next is cubic P-43m (the rhombohedral R3m phase before any strain), at 0.18 Å.", "energies": {"about": "The film's energy over that of its crystal under the same strain, for the area of its two faces, so it's their mean.", "surface_energy_J_per_m2": {"r²SCAN+rVV10": 1.204, "r²SCAN": 0.95, "PBEsol": 0.907, "LDA": 1.16, "one-shot HSE06": 0.836, "spread_as_percent_of_the_main_value": 31}, "the_compound's_usual_phase": "monoclinic (P2₁/c)", "the_film's_energy_over_that_phase's_crystal_meV_per_cation": {"r²SCAN+rVV10": 514.1, "r²SCAN": 476.9, "PBEsol": 437.1, "LDA": 456.5, "one-shot HSE06": 450.0}, "its_own_crystal's_part_of_that_meV_per_cation": {"r²SCAN+rVV10": 200.2, "r²SCAN": 229.3, "PBEsol": 200.6, "LDA": 154.0, "one-shot HSE06": 232.1}}, "r²SCAN+rVV10_stress": {"about": "The film's stress beyond its crystal's, as the mean of its two faces. It's positive where a face would shrink, and x is along the cell's first axis.", "surface_stress_N_per_m": {"xx": 6.24, "yy": 6.22, "xy": -0.01}, "the_crystal's_own_GPa": {"xx": -7.73, "yy": -7.75, "xy": -0.02}}, "r²SCAN+rVV10_polarisation": {"the_crystal's_bound_charge_by_formal_charges": "0.12 e on each face of the cell (5 μC/cm²), positive on the bottom"}, "levels_eV": {"the_top's_vacuum_over_the_bottom's": {"r²SCAN+rVV10": 0.58, "r²SCAN": 0.58, "PBEsol": 0.53, "LDA": 0.53}, "about_the_edges": "Against the vacuum beside each face. The film's own edges are its last filled and first empty levels, wherever in the film they lie. The crystal's edges are those of the bulk, placed by the mean potential at the middle layers' cations, so they leave out surface states and confinement.", "the_film's_own_edges": {"r²SCAN+rVV10": {"top": {"ionisation_energy": 7.51, "electron_affinity": 2.95}, "bottom": {"ionisation_energy": 6.92, "electron_affinity": 2.37}, "gap": 4.56}, "one-shot HSE06": {"top": {"ionisation_energy": 8.27, "electron_affinity": 2.45}, "bottom": {"ionisation_energy": 7.69, "electron_affinity": 1.87}, "gap": 5.81}}, "the_crystal's_edges": {"r²SCAN+rVV10": {"top": {"ionisation_energy": 7.93, "electron_affinity": 3.04}, "bottom": {"ionisation_energy": 7.35, "electron_affinity": 2.45}, "gap": 4.89}, "one-shot HSE06": {"top": {"ionisation_energy": 8.65, "electron_affinity": 2.55}, "bottom": {"ionisation_energy": 8.07, "electron_affinity": 1.97}, "gap": 6.1}}}, "r²SCAN+rVV10_structure": {"about": "Coordinations are Hoppe's effective ones, with their weighted bond lengths. An anion's charge is Bader's, with its hydrogens'. A face's anions are those down to 1.2 Å under its outer layer of cations.", "space_group_within_0.05_A": "P3m1", "its_cut_leaves_two_like_faces": false, "the_crystal": {"coordination": 7.3, "bond_A": 2.148, "bader_charge_e": 2.68, "anions": ["1 O on 3 cations at 2.05 Å, -1.30 e", "7 O on 4 cations at 2.19 Å, -1.34 e"]}, "layers_of_cations_from_the_top": {"coordination": [6.7, 7.4, 7.2, 7.3, 6.7], "bond_A": [2.153, 2.146, 2.148, 2.145, 2.161], "bader_charge_e": [2.67, 2.68, 2.68, 2.68, 2.67]}, "spacings_between_them_A": [2.99, 3.056, 3.063, 3.059], "their_changes_from_the_crystal's_percent": [-2.3, -0.1, 0.1, -0.1], "each_face's_anions_and_any_foreign_ones_inside": {"top": ["4 O on 3 cations at 2.17 Å, -1.34 e", "4 O on 4 cations at 2.17 Å, -1.34 e"], "bottom": ["4 O on 3 cations at 2.17 Å, -1.35 e", "4 O on 4 cations at 2.19 Å, -1.35 e"]}, "cell_A": [[6.946, 0.0, 0.0], [3.473, 6.015, 0.0], [0.0, 0.0, 28.0]], "fractional_positions": {"O": "0.0000 0.0000 0.7495; 0.4920 0.4920 0.7451; 0.4920 0.0161 0.7451; 0.0161 0.4920 0.7451; 0.6667 0.6667 0.6957; 0.1555 0.1555 0.6863; 0.1555 0.6891 0.6863; 0.6891 0.1555 0.6863; 0.3333 0.3333 0.6422; 0.8206 0.8206 0.6362; 0.8206 0.3588 0.6362; 0.3588 0.8206 0.6362; 0.0000 0.0000 0.5919; 0.4863 0.4863 0.5788; 0.4863 0.0274 0.5788; 0.0274 0.4863 0.5788; 0.6667 0.6667 0.5336; 0.1515 0.1515 0.5268; 0.1515 0.6969 0.5268; 0.6970 0.1515 0.5268; 0.3333 0.3333 0.4836; 0.8182 0.8182 0.4694; 0.8182 0.3637 0.4694; 0.3637 0.8182 0.4694; 0.0000 0.0000 0.4232; 0.4838 0.4838 0.4178; 0.4838 0.0324 0.4178; 0.0324 0.4838 0.4178; 0.6667 0.6667 0.3768; 0.1526 0.1526 0.3599; 0.1526 0.6947 0.3599; 0.6947 0.1526 0.3599; 0.3333 0.3333 0.3138; 0.8161 0.8161 0.3098; 0.8161 0.3677 0.3098; 0.3677 0.8161 0.3098; 0.0000 0.0000 0.2587; 0.4916 0.4916 0.2505; 0.4916 0.0168 0.2505; 0.0168 0.4916 0.2505", "Hf": "0.3333 0.3333 0.7170; 0.3314 0.8343 0.7161; 0.8343 0.3314 0.7161; 0.8343 0.8343 0.7161; 0.6669 0.1666 0.6103; 0.1666 0.6669 0.6103; 0.1666 0.1666 0.6103; 0.6667 0.6667 0.6073; 0.0015 0.4992 0.5019; 0.4992 0.0015 0.5019; 0.4992 0.4992 0.5019; 0.0000 0.0000 0.4960; 0.3372 0.8314 0.3923; 0.8314 0.3372 0.3923; 0.8314 0.8314 0.3923; 0.3333 0.3333 0.3871; 0.6668 0.1666 0.2848; 0.1666 0.6668 0.2848; 0.1666 0.1666 0.2848; 0.6667 0.6667 0.2726"}}, "run_times": ["a crystal's r²SCAN+rVV10 relaxation in VASP, with steps from PET-MAD, 7 runs (12 atoms): 264 to 1,386 s each on 8 vCPUs (AMD EPYC).", "a search of the faces with the learned potential PET-MAD, 2 runs (60 atoms): 499 to 792 s each on 16 vCPUs (AMD EPYC).", "a film's r²SCAN+rVV10 relaxation in VASP, with steps from PET-MAD, 4 runs (60 atoms): 511 to 2,300 s each on 16 vCPUs (AMD EPYC, Intel Xeon).", "relaxations with the learned potential PET-MAD (60 atoms): 65 s on 8 vCPUs (AMD EPYC).", "a film's single points in VASP, in r²SCAN+rVV10, r²SCAN, PBEsol and the LDA, with Bader's charges by critic2 (60 atoms): 936 s on 16 vCPUs (AMD EPYC).", "a film's one-shot HSE06 single point in VASP, after one in r²SCAN+rVV10 (60 atoms): 1,406 s on 16 vCPUs (Intel Xeon).", "a crystal's single points in VASP, in r²SCAN+rVV10, r²SCAN, PBEsol and the LDA, with Bader's charges by critic2, 3 runs (12 atoms): 235 to 277 s each on 8 vCPUs (AMD EPYC).", "a crystal's one-shot HSE06 single point in VASP, after one in r²SCAN+rVV10, 4 runs (12 atoms): 135 to 216 s each on 8 vCPUs (AMD EPYC).", "a crystal's r²SCAN+rVV10 relaxation in VASP, with steps from PET-MAD, 3 runs (12 to 24 atoms): 415 to 482 s each on 16 vCPUs (AMD EPYC).", "a crystal's single points in VASP, in r²SCAN+rVV10, r²SCAN, PBEsol and the LDA, with Bader's charges by critic2 (12 atoms): 176 s on 16 vCPUs (AMD EPYC)."]}